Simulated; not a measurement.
{"formula": "ScAl2", "space_group": "Fd-3m", "property": "electron–phonon coupling and superconductivity", "method": {"name": "Harmonic phonons and their coupling to the electrons by linear response in r²SCAN, without spin–orbit coupling, and then the isotropic Eliashberg equations, with an assumed μ* of 0.13, the conventional value (arXiv:cond-mat/9604124), which we take at the phonons' root mean square energy", "program": "dft", "known_error": "In our tests on 39 superconductors it gave 0.3 to 5.5 times the measured transition temperature, and typically 1.3 times, on 20 its λ was typically 1.5 times the value inferred from experiment, and a few metals that hardly superconduct, or don't, got transitions of up to 12 K."}, "notes": ["The mesh of phonons stands for a supercell 13 Å wide. The electrons' smearing of 0.4 eV, with which the phonons were calculated, can hide a weak charge-density wave. For the sums over the Fermi surface, the phonons and their coupling were interpolated onto a much denser mesh.", "A transition temperature of zero means that none was found down to 0.1 K."], "caution": "The crystal's structure or ground state is in some doubt; see the notes after the results.", "values": {"electron_phonon_coupling_lambda": 0.25, "lambda_by_the_element_that_moves": {"Sc": 0.1, "Al": 0.15}, "three_lowest_branches_share_of_lambda_percent": 18, "most_strongly_coupled_share_of_the_zone_that_gives_half_of_lambda_percent": 47, "superconducting_temperature_K": 0.0, "superconducting_temperature_at_other_mu_star_K": {"0.10": 0, "0.16": 0}, "superconducting_temperature_anisotropic_K": 0.0, "sommerfeld_coefficient_with_phonon_enhancement_mJ_per_K2_per_mol_of_formula_units": 4.9, "states_of_both_spins_at_fermi_level_per_eV_per_atom": 0.56, "plasma_energy_eV": 4.2, "root_mean_square_fermi_speed_1e6_m_per_s": 0.46, "coupling_weighted_logarithmic_mean_phonon_energy_meV": 26, "coupling_weighted_root_mean_square_phonon_energy_meV": 29, "lambda_times_mean_square_phonon_energy_meV2": 210, "phonon_energy_below_which_half_of_lambda_lies_meV": 26, "highest_phonon_energy_meV": 59}, "measured": ["Measured: superconducting temperature 1.02 K (C15 (Cu2Mg type))."], "structure": {"origin_choice": 2, "cell": {"a": 7.556}, "sites": [["Sc", "8a", 0.125, 0.125, 0.125], ["Al", "16d", 0.5, 0.5, 0.5]], "relaxed_in": "r²SCAN", "starting_structure": "a calculated one from the Materials Project"}, "ground_state": {"method": "r²SCAN", "program": "dft", "energy_above_hull_meV_per_atom": 0, "magnetic_order": "none"}, "notes_on_the_results": {"notes": ["With an eighth of the points on the mesh for the Fermi surface, λ comes out 5% lower. That is usually mostly the coarser mesh's own error, and no error bar. The full mesh's density of states is within 3% of the converged one. The phonons' own mesh wasn't refined. At q = (0.5, 0.5, 0.5) in the reciprocal axes of the cell that is given, where a distortion would double the primitive cell, the phonons are merely interpolated, so an instability there could be missed.", "The remaining notes are on the crystal's structure and ground state.", "Learned potentials relaxed some other structures of this formula and put them higher, and DFT didn't calculate them, so one may still be lower."]}, "run_times": {"this_property": ["r²SCAN single point, 2 runs (6 atoms): 4 s (5×5×5 k-mesh) and 5 s (9×9×9 k-mesh) on 4 vCPUs (AMD EPYC).", "r²SCAN relaxation (6 atoms, 7×7×7 k-mesh, 2 steps): 6 s on 4 vCPUs (AMD EPYC).", "r²SCAN DFPT electron–phonon coupling with its ground state, Boltzmann resistivity and Eliashberg equations (6 atoms, 432 k-points, 16-point q-mesh, 8,192-point fine k- and q-mesh): 20 min on 16 vCPUs (Intel Xeon).", "Together these used 5.4 vCPU-hours."]}}